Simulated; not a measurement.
{"material": "amorphous Ga₀.₆Hf₀.₄O₁.₇ on 4H-SiC", "family": "amorphous insulators on GaN and silicon carbide", "design": {"channel": "4H-SiC", "host": "Ga", "guest": "Hf", "share": 0.4, "nitrogen": 0}, "what": "one cell of amorphous Ga₀.₆Hf₀.₄O₁.₇", "formula": "Ga24Hf16O68", "method": "Quenched from the melt with the learned potential PET-MAD, which also gave the vibrations, and relaxed with its cell in r²SCAN (our DFT code). The gap with vibrations is from one snapshot, so its difference from the gap at rest is noisy. A gap is at Γ. It passes over one filled level for every 20 anions, and up to as many empty ones that are spread over fewer than ten atoms. The optical permittivity is from r²SCAN in VASP.", "check_against_measurements": {"summary": "Barriers for holes were compared with 18 photoemission values from three groups, mostly of simple oxides on GaN. A change of insulator within one group's values was 0.63 eV off, against 1.03 eV for predicting no change, but among the metal oxides alone it was hardly better than predicting no change. Barriers for electrons failed the same check (1.6 eV off, no better than no change), and oxynitrides, the interface's own dipole and the other properties are unchecked.", "properties": {"barrier for holes": {"bar": "missed, with an error in a change of 0.63 eV, where 0.5 was allowed and predicting no change gives 1.03", "least_change_taken_as_resolved": "0.65 eV"}}, "failed": {"barrier for electrons": "an error in a change of 1.63 eV, against a bar of 0.50 and 1.60 for predicting no change"}}, "known_limit": "Against 12 measured cases on GaN and SiC, ten of this method's conduction edges were within about 0.8 eV, as often high as low. MgO's was about 3 eV too low, and that of an oxide of Al and Ti 1.5 eV too high. So a change in the barrier for electrons between insulators was no better than predicting none.", "caveats": ["By our own rule, a cell is partly crystallised if its cations' strongest Bragg peak is over half a perfect crystal's. Glassy ones have 0.15 to 0.4 of it, and some lie between.", "The hybrid's gaps of these glasses can miss those of real films by about 2 eV either way. Silica's is 9.9 eV against a measured 8.9 (Afanas'ev and Stesmans, 2000), and MgO's barriers on GaN are 2.3 eV for holes and 0.1 for electrons, against a measured 1.2 and 2.8 (Supardan and colleagues, 2019)."], "quench_ps": 15.0, "partly_crystallised": false, "density_g_cm3": 6.767, "optical_permittivity_zz": 3.68, "gap_ev": {"r2scan": 3.26, "hse06": 4.334, "dielectric_dependent_pbe0": 5.283, "dielectric_dependent_pbe0_with_vibrations": 5.262}, "cations": {"Ga": {"anions_around": 4.458, "median_bond_angstrom": 1.886}, "Hf": {"anions_around": 6.312, "median_bond_angstrom": 2.12}}, "largest_force_left_ev_angstrom": 0.061, "structure_from_learned_potential": {"lattice_angstrom": [[11.16, 0.0, 0.0], [0.0, 11.16, 0.0], [0.0, 0.0, 11.16]], "sites_fractional": [["Hf", 0.3709, 0.1869, 0.2187], ["O", 0.4359, 0.2778, 0.37], ["O", 0.8775, 0.4101, 0.1424], ["Hf", 0.2699, 0.6533, 0.3136], ["Ga", 0.593, 0.0726, 0.8446], ["Hf", 0.0539, 0.7664, 0.1532], ["O", 0.4159, 0.0467, 0.3621], ["Ga", 0.1091, 0.8812, 0.4353], ["Ga", 0.0001, 0.7065, 0.6599], ["O", 0.5208, 0.3296, 0.5692], ["Ga", 0.7565, 0.5308, 0.1058], ["O", 0.8181, 0.9594, 0.1108], ["O", 0.1643, 0.0197, 0.9322], ["Ga", 0.3188, 0.0894, 0.9003], ["Ga", 0.4317, 0.2911, 0.7084], ["Ga", 0.6461, 0.0572, 0.1205], ["Hf", 0.8235, 0.7856, 0.4477], ["O", 0.9029, 0.8128, 0.2749], ["Ga", 0.6163, 0.6709, 0.9327], ["O", 0.4618, 0.0129, 0.9246], ["O", 0.9742, 0.531, 0.9153], ["O", 0.6568, 0.4304, 0.2009], ["O", 0.2918, 0.1877, 0.0404], ["Hf", 0.1448, 0.0917, 0.1054], ["O", 0.3202, 0.4558, 0.6082], ["O", 0.5908, 0.9068, 0.1759], ["Ga", 0.129, 0.859, 0.8902], ["O", 0.8099, 0.297, 0.9084], ["O", 0.839, 0.1644, 0.6113], ["O", 0.3302, 0.2448, 0.8302], ["O", 0.5332, 0.3556, 0.0009], ["O", 0.1267, 0.7921, 0.7357], ["O", 0.549, 0.5704, 0.5137], ["O", 0.3685, 0.1596, 0.6024], ["Hf", 0.8995, 0.0278, 0.2686], ["O", 0.2979, 0.0033, 0.1672], ["O", 0.5921, 0.2182, 0.7653], ["O", 0.7506, 0.1436, 0.2213], ["O", 0.3141, 0.9602, 0.7632], ["Ga", 0.4487, 0.8654, 0.8107], ["O", 0.426, 0.7813, 0.3916], ["O", 0.7752, 0.8805, 0.6072], ["O", 0.2385, 0.9113, 0.5354], ["Hf", 0.7416, 0.793, 0.1568], ["Ga", 0.1685, 0.493, 0.5321], ["O", 0.1391, 0.3662, 0.0155], ["O", 0.3783, 0.7169, 0.7154], ["Hf", 0.4217, 0.9035, 0.2503], ["O", 0.9956, 0.7849, 0.5134], ["Ga", 0.7322, 0.8142, 0.7587], ["O", 0.6003, 0.9277, 0.7593], ["O", 0.7441, 0.3502, 0.433], ["Ga", 0.867, 0.0598, 0.979], ["O", 0.718, 0.4305, 0.6948], ["O", 0.9348, 0.2114, 0.3249], ["Hf", 0.6504, 0.3723, 0.8734], ["O", 0.7025, 0.0828, 0.9647], ["O", 0.2057, 0.7685, 0.0052], ["O", 0.7882, 0.969, 0.3979], ["O", 0.5185, 0.1453, 0.1498], ["O", 0.1118, 0.1218, 0.6157], ["O", 0.0456, 0.961, 0.1693], ["Ga", 0.498, 0.4579, 0.1437], ["O", 0.2596, 0.4811, 0.3866], ["O", 0.1802, 0.1876, 0.2705], ["O", 0.7155, 0.5307, 0.9399], ["O", 0.7419, 0.7866, 0.9393], ["O", 0.0314, 0.3215, 0.8028], ["Ga", 0.3699, 0.5502, 0.7409], ["Ga", 0.4715, 0.1501, 0.4735], ["Ga", 0.895, 0.6838, 0.9289], ["Hf", 0.9633, 0.3523, 0.9915], ["O", 0.471, 0.7549, 0.9321], ["O", 0.623, 0.1221, 0.5299], ["Ga", 0.2549, 0.7699, 0.623], ["Hf", 0.6958, 0.2898, 0.5869], ["O", 0.9743, 0.1671, 0.0554], ["Ga", 0.6723, 0.5773, 0.6301], ["O", 0.363, 0.3609, 0.163], ["Ga", 0.754, 0.0294, 0.5466], ["O", 0.8722, 0.6616, 0.1036], ["O", 0.9285, 0.0442, 0.8293], ["O", 0.0647, 0.553, 0.658], ["Ga", 0.2578, 0.0433, 0.6324], ["Hf", 0.0838, 0.2007, 0.419], ["O", 0.8788, 0.7239, 0.766], ["Ga", 0.3473, 0.6935, 0.028], ["O", 0.0863, 0.3514, 0.5046], ["O", 0.9927, 0.8126, 0.9759], ["O", 0.6297, 0.6795, 0.7536], ["O", 0.2136, 0.6652, 0.5021], ["O", 0.248, 0.5016, 0.8451], ["O", 0.3977, 0.5389, 0.0279], ["O", 0.4597, 0.5491, 0.2978], ["Hf", 0.7832, 0.3106, 0.2668], ["O", 0.141, 0.6194, 0.1958], ["O", 0.3696, 0.7425, 0.1813], ["O", 0.0295, 0.0209, 0.4077], ["Ga", 0.0897, 0.4815, 0.8057], ["Hf", 0.9803, 0.1726, 0.7248], ["Ga", 0.5465, 0.6702, 0.3774], ["O", 0.1681, 0.8112, 0.3034], ["O", 0.6306, 0.6552, 0.1078], ["O", 0.4863, 0.4428, 0.7827], ["Hf", 0.3132, 0.3707, 0.9821], ["O", 0.7928, 0.6424, 0.5416], ["O", 0.6898, 0.7326, 0.3286], ["Hf", 0.4252, 0.4391, 0.4481]]}, "structure_after_r2scan": {"lattice_angstrom": [[11.117, -0.101, 0.099], [-0.101, 10.932, 0.054], [0.099, 0.054, 11.344]], "sites_fractional": [["Hf", 0.3831, 0.1832, 0.2183], ["O", 0.4383, 0.276, 0.3731], ["O", 0.879, 0.4107, 0.138], ["Hf", 0.2638, 0.6486, 0.3156], ["Ga", 0.6049, 0.0679, 0.8463], ["Hf", 0.0556, 0.7776, 0.1593], ["O", 0.4253, 0.0427, 0.3587], ["Ga", 0.114, 0.8878, 0.4373], ["Ga", 0.9978, 0.7092, 0.6612], ["O", 0.5237, 0.3319, 0.5695], ["Ga", 0.758, 0.5279, 0.0972], ["O", 0.8162, 0.95, 0.1221], ["O", 0.1694, 0.0282, 0.9371], ["Ga", 0.3273, 0.087, 0.9022], ["Ga", 0.4382, 0.2849, 0.7092], ["Ga", 0.6563, 0.0554, 0.1137], ["Hf", 0.8285, 0.7848, 0.4501], ["O", 0.9078, 0.8071, 0.2795], ["Ga", 0.6115, 0.6756, 0.9347], ["O", 0.4678, 0.0073, 0.9208], ["O", 0.9779, 0.5368, 0.9245], ["O", 0.6548, 0.4262, 0.1927], ["O", 0.3153, 0.1842, 0.0409], ["Hf", 0.145, 0.1224, 0.0977], ["O", 0.3138, 0.4527, 0.6106], ["O", 0.5868, 0.9042, 0.1735], ["Ga", 0.128, 0.8704, 0.8867], ["O", 0.7994, 0.3029, 0.9171], ["O", 0.8403, 0.1681, 0.6082], ["O", 0.332, 0.2435, 0.8297], ["O", 0.5218, 0.3636, 0.9933], ["O", 0.1253, 0.7935, 0.7378], ["O", 0.5435, 0.5728, 0.5188], ["O", 0.3777, 0.1531, 0.6052], ["Hf", 0.9045, 0.033, 0.2652], ["O", 0.3016, 0.0081, 0.168], ["O", 0.5958, 0.2171, 0.7674], ["O", 0.754, 0.1427, 0.2218], ["O", 0.311, 0.9565, 0.7678], ["Ga", 0.4491, 0.8628, 0.8056], ["O", 0.4146, 0.7773, 0.388], ["O", 0.7775, 0.8792, 0.6057], ["O", 0.2426, 0.9119, 0.5368], ["Hf", 0.7338, 0.788, 0.1709], ["Ga", 0.1629, 0.489, 0.5373], ["O", 0.1375, 0.3185, 0.0289], ["O", 0.3753, 0.7157, 0.7115], ["Hf", 0.4155, 0.9009, 0.2458], ["O", 0.9985, 0.7891, 0.5164], ["Ga", 0.7309, 0.8138, 0.7558], ["O", 0.6002, 0.9282, 0.7512], ["O", 0.7459, 0.3564, 0.4279], ["Ga", 0.8853, 0.0115, 0.9717], ["O", 0.72, 0.4308, 0.6944], ["O", 0.9411, 0.2204, 0.3159], ["Hf", 0.6469, 0.3773, 0.8699], ["O", 0.719, 0.0613, 0.9586], ["O", 0.1885, 0.7679, 0.0039], ["O", 0.7936, 0.9695, 0.3979], ["O", 0.534, 0.1528, 0.1451], ["O", 0.1188, 0.1223, 0.6138], ["O", 0.0525, 0.9739, 0.1699], ["Ga", 0.4958, 0.4669, 0.1457], ["O", 0.2534, 0.4724, 0.391], ["O", 0.1884, 0.1959, 0.2677], ["O", 0.7159, 0.5379, 0.9367], ["O", 0.738, 0.7933, 0.9313], ["O", 0.0278, 0.3236, 0.8098], ["Ga", 0.3649, 0.5463, 0.741], ["Ga", 0.4751, 0.1447, 0.4727], ["Ga", 0.8908, 0.6932, 0.9298], ["Hf", 0.9573, 0.3378, 0.9908], ["O", 0.4622, 0.7515, 0.9287], ["O", 0.6265, 0.1231, 0.5271], ["Ga", 0.2517, 0.7666, 0.622], ["Hf", 0.6994, 0.2939, 0.5814], ["O", 0.9625, 0.152, 0.0492], ["Ga", 0.6668, 0.5778, 0.6317], ["O", 0.3642, 0.3611, 0.1659], ["Ga", 0.7572, 0.0304, 0.544], ["O", 0.8681, 0.6698, 0.0989], ["O", 0.9389, 0.0481, 0.818], ["O", 0.0639, 0.5546, 0.6632], ["Ga", 0.2589, 0.0416, 0.6377], ["Hf", 0.0873, 0.2078, 0.4107], ["O", 0.8781, 0.7245, 0.7679], ["Ga", 0.3337, 0.6956, 0.0259], ["O", 0.0725, 0.3467, 0.5184], ["O", 0.9784, 0.8475, 0.9692], ["O", 0.6247, 0.6784, 0.7545], ["O", 0.2089, 0.6621, 0.5021], ["O", 0.2443, 0.4972, 0.8517], ["O", 0.3869, 0.5409, 0.0338], ["O", 0.4587, 0.5476, 0.3033], ["Hf", 0.7826, 0.3127, 0.2646], ["O", 0.1308, 0.6224, 0.2035], ["O", 0.3598, 0.7389, 0.1775], ["O", 0.033, 0.028, 0.4072], ["Ga", 0.0852, 0.4876, 0.81], ["Hf", 0.9855, 0.1791, 0.714], ["Ga", 0.5398, 0.6725, 0.3856], ["O", 0.1704, 0.8165, 0.3058], ["O", 0.6252, 0.6516, 0.1076], ["O", 0.4863, 0.4444, 0.7767], ["Hf", 0.3191, 0.3669, 0.9843], ["O", 0.7939, 0.6395, 0.5449], ["O", 0.6864, 0.7327, 0.3378], ["Hf", 0.4213, 0.4361, 0.4527]]}, "run_times": ["r²SCAN and HSE06 on the channel's crystal in our DFT code (8 atoms): 8 s on 16 vCPUs (Intel Xeon).", "melt, quench and vibrations of the glass with PET-MAD, 6 runs (108 atoms): 5,828 to 6,264 s each on 4 vCPUs (AMD EPYC).", "r²SCAN relaxation of the glass in our DFT code, 6 runs (108 atoms): 236 to 1,474 s each on 16 vCPUs (AMD EPYC, Intel Xeon).", "levels of the glass in our DFT code, once with HSE06 and twice with dielectric-dependent PBE0, 6 runs (108 atoms): 441 to 980 s each on 16 vCPUs (AMD EPYC, Intel Xeon).", "melt and quench of the insulator on the channel with PET-MAD, 10 runs (288 atoms): 578 to 1,824 s each on 16 vCPUs (AMD EPYC, Intel Xeon).", "r²SCAN relaxation of the stack in our DFT code, 10 runs (384 atoms): 225 to 684 s each on 16 vCPUs (Intel Xeon)."]}